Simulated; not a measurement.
{"formula": "PdZr2Se6", "space_group": "C2/m", "property": "relaxed structure and formation energy", "method": {"name": "r²SCAN+rVV10", "program": "dft", "known_error": "On layered crystals in our tests, it missed measured formation enthalpies by 0.08 eV per atom and volumes by 1.9% on average. Its competing phases and elements may have used any of our builds. Put on one zero, their energies agreed within 0.13 meV per atom in nine of ten, but about one magnetic run in fifty ended in another state."}, "notes": ["DFT took every step of the relaxation. No distortion of lower symmetry was looked for, except any that an order of spins or orbitals brings, so the crystal may be unstable against one.", "The hull is built from a list of measured and predicted phases of these elements, in the same method. Most of those were relaxed by a learned potential and then loosely by DFT, which in a few left the potential's cell as it was.", "In our tests the cohesive energies of 22 transition metals missed by 0.4 eV per atom on average, and a compound carries its elements' errors in proportion.", "The states at the Fermi level are averaged over about 0.1 eV.", "A label such as Se1 counts that element's sites, in the structure's order.", "The formation energy is relative to fcc Pd (ferromagnetic in r²SCAN+rVV10, unlike the real metal; the moments lower that metal by about 10 meV per Pd atom), ω-Zr (lower in r²SCAN+rVV10 than its usual form) and trigonal Se.", "Our list of phases has no other structure of this formula, so none was compared."], "caution": "Some of these results are doubtful; see the notes after them.", "structure": {"cell": {"a": 13.202, "b": 3.597, "c": 10.381, "beta": 119.81}, "sites": [["Pd", "2a", 0, 0, 0], ["Zr", "4i", 0.3168, 0, 0.7017], ["Se", "4i", 0.0078, 0, 0.2416], ["Se", "4i", 0.2126, 0, 0.1214], ["Se", "4i", 0.3518, 0, 0.4571]], "relaxed_in": "r²SCAN+rVV10", "before_relaxation": {"source": "a calculated one from the Alexandria database", "space_group": "C2/m", "cell": {"a": 14.603, "b": 3.609, "c": 10.981, "beta": 124.25}, "sites": [["Pd", "2a", 0, 0, 0], ["Zr", "4i", 0.3187, 0, 0.7001], ["Se", "4i", 0.0174, 0, 0.2386], ["Se", "4i", 0.2027, 0, 0.1273], ["Se", "4i", 0.346, 0, 0.4643]]}}, "values": {"formation_energy_eV_per_atom": -1.035, "energy_above_hull_meV_per_atom": 125, "cohesive_energy_eV_per_atom": 4.66, "band_gap_eV": 0.0, "states_at_fermi_level_per_eV_per_atom": 0.37, "unenhanced_sommerfeld_coefficient_mJ_per_K2_per_mol_of_atoms": 0.88, "density_g_per_cm3": 5.92, "volume_Å3_per_atom": 23.76, "magnetic_order": "none", "dimensions_of_bonding": 2, "is_polar": false, "nearest_neighbours_Å": {"Pd–Se": 2.44, "Zr–Se": 2.69}, "neighbours": {"Pd": "4 Se (2 at 2.44 and 2 at 2.46 Å) and 4 Zr at 3.35 Å [PdSe₄ square]", "Zr": "7 Se at 2.69 to 2.80 Å and 2 Pd at 3.35 Å", "Se1": "1 Pd at 2.46 Å and 2 Zr at 2.75 Å", "Se2": "1 Pd at 2.44 Å, 2 Zr at 2.73 Å and 1 Se at 3.03 Å", "Se3": "3 Zr (2 at 2.69 and 1 at 2.80 Å) and 1 Se at 3.03 Å"}, "shortest_distances_of_other_pairs_Å": {"Pd–Pd": 3.6, "Zr–Zr": 3.6}, "lowest_mixture_of_other_formulas": [{"formula": "ZrSe3", "space_group": "P2_1/m", "share_of_atoms": 0.444, "formation_energy_eV_per_atom": -1.243, "structure_is_from": "the Materials Project"}, {"formula": "ZrSe2", "space_group": "P-3m1", "share_of_atoms": 0.333, "formation_energy_eV_per_atom": -1.57, "structure_is_from": "the Materials Project"}, {"formula": "PdSe", "space_group": "P4_2/m", "share_of_atoms": 0.222, "formation_energy_eV_per_atom": -0.378, "structure_is_from": "the Materials Project"}], "energy_above_that_mixture_meV_per_atom": 125}, "notes_on_the_results": {"notes": ["Through its 4 Se, Pd shares edges with 4 Zr. Through its 7 Se, Zr shares faces with 2 Zr, and edges with 2 Pd and 2 Zr.", "The strongest bonds, judged by their lengths, form layers, and the shortest contact between those is Se–Se at 3.56 Å.", "Started from a learned potential's guess instead, DFT relaxes the crystal into another form, which isn't clearly lower.", "No lower state came from starting with parallel spins."]}, "run_times": {"relaxation_and_ground_state": ["The learned potential PET-MAD, first guess at the structure, which DFT may not use (9 atoms): 14 s on 4 vCPUs (AMD EPYC).", "r²SCAN+rVV10 single point, 4 runs (9 atoms): from 10 s (144 k-points, light settings) to 18 s (48 k-points, spin-polarised) on 4 vCPUs (AMD EPYC), summing to 53 s.", "r²SCAN+rVV10 single point, 5 runs (9 atoms): from 7 s (144 k-points, spin-polarised, light settings) to 9 s (180 k-points, spin-polarised, light settings) on 16 vCPUs (AMD EPYC), summing to 40 s.", "r²SCAN+rVV10 relaxation, 6 runs (9 atoms): from 13 s (81 k-points, 7 steps) to 27 s (180 k-points, 13 steps) on 16 vCPUs (AMD EPYC), summing to 2.0 min.", "r²SCAN+rVV10 single point with band energies (9 atoms, 225 k-points, bands at 315 k-points): 15 s on 16 vCPUs (AMD EPYC).", "Together these used 51 vCPU-minutes."]}}